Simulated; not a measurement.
{"material": "Sc₃RuC₄ on diamond(111)", "family": "contacts to diamond", "design": {"semiconductor": "diamond", "face": "(111)", "contact": "Sc3RuC4", "termination": null}, "name": "Sc₃RuC₄ on diamond(111)", "semiconductor": "diamond", "semiconductor_face": "(111)", "contact": "Sc3RuC4", "contact_structure": "relaxed from COD 4302610", "contact_space_group": "Immm", "spin": "none, so any magnetic order is left out", "terminating_element": null, "segregated_element": null, "method": "Periodic cells of alternating semiconductor and contact, each with two interfaces and its own orientation of the contact, which takes the strain. The learned potential PET-MAD chose each cell's endings and arrangement. Our DFT code then relaxed all but the semiconductor's middle in r²SCAN (PAW, 480 eV). A barrier joins r²SCAN's Fermi level to the bulk's HSE06 band edges through the electrostatic potential in that middle, with spin–orbit coupling in the valence edge. It and the interface energy are means of the cell's two interfaces. The interface energy is against the bulk semiconductor and the strained contact, whose strain energy is the learned potential's, at the chemical potentials given, which are in the middle of any range that is left free, and against the pure element for any added atoms. That with no reservoir has each cell at the potentials that favour it least, of those that the two crystals allow. A relaxation has settled once its forces are under 0.12 eV/Å and the next step promises under 0.03 eV, or once they are under 0.35 eV/Å and two steps have gained under 0.03 eV.", "check_against_measurements": {"summary": "This method failed its comparison with measurements on such contacts. Against published hole barriers of 38 contacts on bare or terminated diamond, it was 0.62 eV off (root mean square), and 0.31 eV too high on average. The difference between two contacts or terminations was 0.66 eV off, which ties with the 0.67 eV of predicting none. Compounds and interface energies are unchecked. That comparison came before terminated faces were made to keep their order, and a rerun of most of those cases was no better. The calculated gap is 5.30 eV, against a measured 5.47 (as quoted by Baumann and Nemanich, Journal of Applied Physics 83, 2072, 1998). So these values are this method's, and aren't known to be a real contact's.", "properties": {}}, "notes": ["every interface is clean and at 0 K; the search lets the outer 3 to 4 Å of each crystal mix, which for a reactive metal can take up most or all of the contact, as that may be only 11 Å thick", "the search is short and can miss the lowest arrangement, and the barriers have no image lowering or band bending", "the k-mesh is shifted to leave out the zone's centre, so states at a band's very edge aren't sampled; a negative barrier means that the Fermi level lies in the band, and its size is rough", "VASP supplied the band edges' small steps from the k-mesh to the true extrema, and the spin–orbit shift"], "electron_barrier_eV": 4.31, "hole_barrier_eV": 0.99, "hse06_band_gap_eV": 5.3, "interface_energy_J_per_m2": 2.56, "interface_energy_with_no_reservoir_J_per_m2": 3.42, "values_are": "means over the cells", "cells_without_a_result": 0, "barrier_standard_error_eV": 0.1, "barrier_standard_error_is": "from the 0.14 eV by which such a contact's cells usually scatter", "chemical_potentials_against_the_elements_eV": {"C": 0.0, "Sc": -0.88, "Ru": -2.63}, "cells": [{"contact_face": "(101)", "contact_strains_percent": [-1.7, -3.0], "area_angstrom2": 27.4, "formula": "C102Ru3Sc12", "electron_barrier_eV": 4.3, "hole_barrier_eV": 1.0, "interface_energy_J_per_m2": 2.52, "k_mesh": [6, 4, 1], "largest_force_eV_per_angstrom": 0.295, "relaxation_settled": true, "thickest_mixed_layer_angstrom": 0.0, "contact_atoms": 27, "contact_atoms_over_3.6_angstrom_from_the_semiconductors": 17, "structure_from_the_learned_potential": {"lattice_angstrom": [[0.0, 4.361, 0.0], [-6.294, -2.18, 0.0], [-0.726, -0.095, 30.678]], "species": ["Sc", "C", "C", "Ru", "C", "C", "Sc", "Sc", "Sc", "C", "C", "C", "C", "C", "C", "C", "C", "C", "C", "C", "C", "C", "C", "C", "C", "C", "C", "C", "C", "C", "C", "C", "C", "C", "C", "C", "C", "C", "C", "C", "C", "C", "C", "C", "C", "C", "C", "C", "C", "C", "C", "C", "C", "C", "C", "C", "C", "C", "C", "C", "C", "C", "C", "C", "C", "C", "C", "C", "C", "C", "C", "C", "C", "C", "C", "C", "C", "C", "C", "C", "C", "C", "C", "C", "C", "C", "C", "C", "C", "C", "C", "C", "C", "C", "C", "C", "C", "C", "C", "Sc", "Sc", "Sc", "C", "C", "Ru", "C", "C", "Sc", "Sc", "Sc", "C", "C", "Ru", "C", "C", "Sc", "Sc"], "cartesian_positions_angstrom": [[-2.049, 1.882, -13.111], [-4.111, 1.151, -12.412], [-4.117, 2.592, -12.375], [-5.674, -0.319, -12.198], [-0.928, 3.394, -11.776], [-0.898, 0.419, -11.727], [-3.043, -0.299, -10.876], [-5.238, 1.771, -10.404], [-1.119, 1.981, -10.025], [-3.777, 0.739, -8.553], [-2.52, 2.92, -8.518], [-5.033, -1.437, -8.478], [-6.271, 0.749, -8.448], [-1.264, 0.684, -8.407], [-3.771, -0.716, -8.046], [-2.53, 1.451, -8.008], [-5.019, 1.462, -8.004], [-1.258, 3.631, -7.966], [-6.276, -0.73, -7.975], [-3.771, -0.72, -6.435], [-2.515, 1.454, -6.416], [-5.021, 1.463, -6.422], [-1.265, 3.624, -6.403], [0.002, 1.463, -6.408], [-3.766, 2.188, -5.919], [-5.025, 0.007, -5.913], [-2.524, 0.001, -5.906], [0.004, 0.001, -5.911], [-1.26, 2.178, -5.899], [-3.772, 2.182, -4.369], [-5.029, -0.001, -4.366], [-2.518, 0.001, -4.361], [-1.259, 2.18, -4.359], [0.004, 4.365, -4.367], [-5.031, -1.454, -3.851], [-2.517, 2.908, -3.848], [-3.773, 0.728, -3.85], [0.006, 2.91, -3.857], [-1.259, 0.728, -3.852], [-5.036, -1.454, -2.313], [-2.518, 2.907, -2.313], [-3.777, 0.727, -2.313], [0.0, 2.907, -2.313], [-1.259, 0.727, -2.313], [-3.777, -0.727, -1.799], [-1.259, 3.634, -1.799], [-2.518, 1.454, -1.799], [-5.036, 1.454, -1.799], [0.0, 1.454, -1.799], [-3.777, -0.727, -0.257], [-1.259, 3.634, -0.257], [-2.518, 1.454, -0.257], [-5.036, 1.454, -0.257], [0.0, 1.454, -0.257], [-2.518, 0.0, 0.257], [0.0, 4.361, 0.257], [-1.259, 2.18, 0.257], [-3.777, 2.18, 0.257], [-5.036, 0.0, 0.257], [-2.518, 0.0, 1.799], [0.0, 4.361, 1.799], [-1.259, 2.18, 1.799], [-3.777, 2.18, 1.799], [-5.036, 0.0, 1.799], [-1.259, 0.727, 2.313], [-5.036, -1.454, 2.313], [0.0, 2.907, 2.313], [-2.518, 2.907, 2.313], [-3.777, 0.727, 2.313], [-1.259, 0.727, 3.851], [-5.035, -1.453, 3.85], [-0.0, 2.91, 3.852], [-2.517, 2.907, 3.851], [-3.777, 0.725, 3.851], [-1.262, 3.637, 4.364], [-6.293, -0.723, 4.36], [-2.52, 1.452, 4.363], [-5.033, 1.453, 4.362], [-3.776, -0.731, 4.366], [0.002, 1.46, 5.9], [-1.259, 3.636, 5.908], [-5.031, 1.454, 5.906], [-2.523, 1.451, 5.909], [-3.775, -0.731, 5.917], [-6.289, -2.166, 6.4], [-1.261, 2.178, 6.406], [-5.03, -0.002, 6.418], [-2.522, -0.001, 6.424], [-3.776, 2.172, 6.428], [-6.29, -2.169, 7.954], [-1.28, 2.189, 7.974], [-5.022, 0.012, 8.003], [-2.53, 0.005, 8.015], [-3.779, 2.18, 8.034], [-0.012, 2.959, 8.392], [-1.262, 0.722, 8.457], [-2.528, 2.9, 8.486], [-5.025, -1.468, 8.495], [-3.779, 0.725, 8.556], [-6.278, -0.506, 10.024], [-2.125, -0.326, 10.413], [-4.31, 1.797, 10.872], [-0.166, 3.238, 11.72], [-0.143, 0.262, 11.78], [-1.683, 1.792, 12.212], [-3.243, 3.25, 12.376], [-3.244, 0.331, 12.413], [-5.31, -0.4, 13.106], [-1.33, -0.397, 13.736], [-3.558, 1.781, 14.29], [-5.662, -1.872, 14.916], [-5.657, 1.07, 14.93], [-0.893, 1.781, 15.34], [-2.428, 0.312, 15.75], [-2.428, 3.254, 15.754], [-4.528, -0.4, 16.389], [-0.465, 3.957, 16.946]]}, "structure_relaxed_in_r2scan": {"lattice_angstrom": [[0.0, 4.361, 0.0], [-6.294, -2.18, 0.0], [-0.556, -0.059, 30.597]], "species": ["Sc", "C", "C", "Ru", "C", "C", "Sc", "Sc", "Sc", "C", "C", "C", "C", "C", "C", "C", "C", "C", "C", "C", "C", "C", "C", "C", "C", "C", "C", "C", "C", "C", "C", "C", "C", "C", "C", "C", "C", "C", "C", "C", "C", "C", "C", "C", "C", "C", "C", "C", "C", "C", "C", "C", "C", "C", "C", "C", "C", "C", "C", "C", "C", "C", "C", "C", "C", "C", "C", "C", "C", "C", "C", "C", "C", "C", "C", "C", "C", "C", "C", "C", "C", "C", "C", "C", "C", "C", "C", "C", "C", "C", "C", "C", "C", "C", "C", "C", "C", "C", "C", "Sc", "Sc", "Sc", "C", "C", "Ru", "C", "C", "Sc", "Sc", "Sc", "C", "C", "Ru", "C", "C", "Sc", "Sc"], "cartesian_positions_angstrom": [[-2.193, 1.847, -13.047], [-4.277, 1.115, -12.413], [-4.275, 2.545, -12.374], [-5.811, -0.35, -12.152], [-1.075, 3.361, -11.747], [-1.027, 0.381, -11.665], [-3.174, -0.34, -10.828], [-5.387, 1.764, -10.354], [-1.229, 1.97, -10.001], [-3.769, 0.73, -8.541], [-2.53, 2.914, -8.496], [-5.026, -1.445, -8.457], [-6.286, 0.723, -8.441], [-1.25, 0.66, -8.413], [-3.779, -0.726, -8.032], [-2.528, 1.441, -8.002], [-5.02, 1.446, -8.01], [-1.259, 3.613, -7.958], [-6.274, -0.743, -7.977], [-3.775, -0.72, -6.434], [-2.516, 1.462, -6.424], [-5.032, 1.459, -6.422], [-1.268, 3.623, -6.403], [0.006, 1.452, -6.407], [-3.776, 2.186, -5.925], [-5.029, 0.005, -5.919], [-2.524, 0.005, -5.916], [-0.002, -0.006, -5.914], [-1.254, 2.178, -5.906], [-3.778, 2.183, -4.37], [-5.041, 0.001, -4.366], [-2.526, 0.003, -4.369], [-1.266, 2.174, -4.363], [-0.003, 4.36, -4.366], [-5.038, -1.454, -3.858], [-2.521, 2.91, -3.855], [-3.783, 0.729, -3.857], [-0.006, 2.907, -3.856], [-1.265, 0.723, -3.854], [-5.036, -1.454, -2.313], [-2.518, 2.907, -2.313], [-3.777, 0.727, -2.313], [0.0, 2.907, -2.313], [-1.259, 0.727, -2.313], [-3.777, -0.727, -1.799], [-1.259, 3.634, -1.799], [-2.518, 1.454, -1.799], [-5.036, 1.454, -1.799], [0.0, 1.454, -1.799], [-3.777, -0.727, -0.257], [-1.259, 3.634, -0.257], [-2.518, 1.454, -0.257], [-5.036, 1.454, -0.257], [0.0, 1.454, -0.257], [-2.518, 0.0, 0.257], [0.0, 4.361, 0.257], [-1.259, 2.18, 0.257], [-3.777, 2.18, 0.257], [-5.036, 0.0, 0.257], [-2.518, 0.0, 1.799], [0.0, 4.361, 1.799], [-1.259, 2.18, 1.799], [-3.777, 2.18, 1.799], [-5.036, 0.0, 1.799], [-1.259, 0.727, 2.313], [-5.036, -1.454, 2.313], [0.0, 2.907, 2.313], [-2.518, 2.907, 2.313], [-3.777, 0.727, 2.313], [-1.261, 0.731, 3.855], [-5.033, -1.452, 3.856], [-0.0, 2.907, 3.854], [-2.516, 2.908, 3.858], [-3.78, 0.726, 3.857], [-1.259, 3.639, 4.364], [-6.293, -0.725, 4.364], [-2.522, 1.452, 4.366], [-5.036, 1.455, 4.366], [-3.774, -0.728, 4.37], [0.0, 1.461, 5.907], [-1.256, 3.637, 5.912], [-5.034, 1.451, 5.914], [-2.524, 1.454, 5.919], [-3.774, -0.731, 5.925], [-6.289, -2.165, 6.402], [-1.262, 2.18, 6.408], [-5.032, -0.004, 6.428], [-2.518, -0.002, 6.421], [-3.782, 2.173, 6.432], [-6.291, -2.159, 7.956], [-1.278, 2.196, 7.978], [-5.021, 0.014, 8.004], [-2.529, 0.004, 8.011], [-3.773, 2.178, 8.028], [-0.01, 2.975, 8.412], [-1.262, 0.732, 8.442], [-2.527, 2.895, 8.462], [-5.02, -1.461, 8.492], [-3.778, 0.722, 8.541], [-6.293, -0.513, 10.001], [-2.117, -0.321, 10.356], [-4.326, 1.805, 10.812], [-0.179, 3.257, 11.665], [-0.132, 0.276, 11.746], [-1.69, 1.806, 12.158], [-3.226, 3.275, 12.378], [-3.222, 0.344, 12.413], [-5.306, -0.387, 13.042], [-1.31, -0.393, 13.686], [-3.542, 1.792, 14.266], [-5.646, -1.864, 14.88], [-5.645, 1.082, 14.89], [-0.88, 1.79, 15.298], [-2.41, 0.318, 15.708], [-2.41, 3.263, 15.717], [-4.514, -0.392, 16.328], [-0.451, 3.972, 16.912]]}}, {"contact_face": "(001)", "contact_strains_percent": [1.4, -3.0], "area_angstrom2": 43.9, "formula": "C196Ru6Sc24", "electron_barrier_eV": 4.32, "hole_barrier_eV": 0.97, "interface_energy_J_per_m2": 2.59, "k_mesh": [6, 4, 1], "largest_force_eV_per_angstrom": 0.205, "relaxation_settled": true, "thickest_mixed_layer_angstrom": 0.0, "contact_atoms": 66, "contact_atoms_over_3.6_angstrom_from_the_semiconductors": 48, "structure_from_the_learned_potential": {"lattice_angstrom": [[0.0, 4.361, 0.0], [-10.071, 0.0, 0.0], [-3.711, -1.388, 37.36]], "species": ["C", "C", "C", "C", "C", "C", "Sc", "Sc", "Sc", "Sc", "Sc", "Sc", "C", "C", "C", "C", "C", "C", "C", "C", "C", "C", "C", "C", "C", "C", "C", "C", "C", "C", "C", "C", "C", "C", "C", "C", "C", "C", "C", "C", "C", "C", "C", "C", "C", "C", "C", "C", "C", "C", "C", "C", "C", "C", "C", "C", "C", "C", "C", "C", "C", "C", "C", "C", "C", "C", "C", "C", "C", "C", "C", "C", "C", "C", "C", "C", "C", "C", "C", "C", "C", "C", "C", "C", "C", "C", "C", "C", "C", "C", "C", "C", "C", "C", "C", "C", "C", "C", "C", "C", "C", "C", "C", "C", "C", "C", "C", "C", "C", "C", "C", "C", "C", "C", "C", "C", "C", "C", "C", "C", "C", "C", "C", "C", "C", "C", "C", "C", "C", "C", "C", "C", "C", "C", "C", "C", "C", "C", "C", "C", "C", "C", "C", "C", "C", "C", "C", "C", "C", "C", "C", "C", "C", "C", "C", "C", "C", "C", "C", "C", "C", "C", "C", "C", "C", "C", "C", "C", "C", "C", "C", "C", "C", "C", "C", "C", "C", "C", "C", "C", "C", "C", "C", "C", "Sc", "Sc", "Sc", "Sc", "Sc", "Sc", "C", "C", "C", "C", "C", "C", "Ru", "Ru", "Ru", "Sc", "Sc", "Sc", "C", "C", "C", "C", "C", "C", "Sc", "Sc", "Sc", "Sc", "Sc", "Sc", "C", "C", "C", "C", "C", "C", "Ru", "Ru", "Ru", "Sc", "Sc", "Sc"], "cartesian_positions_angstrom": [[-4.424, 0.345, -15.034], [-4.448, 1.767, -15.031], [-7.786, 1.732, -14.961], [-1.085, 0.387, -14.95], [-7.8, 0.327, -14.955], [-1.077, 1.782, -14.929], [-6.117, 3.206, -14.241], [-2.76, 3.272, -14.232], [-9.478, 3.245, -14.192], [-4.435, 1.053, -12.855], [-7.776, 0.959, -12.667], [-1.117, 1.17, -12.57], [-5.718, 3.845, -12.092], [-3.241, 2.68, -12.084], [-2.654, 3.929, -12.045], [-9.754, 3.888, -12.036], [-9.139, 2.63, -12.035], [-6.174, 2.536, -12.031], [-5.131, 4.3, -10.605], [-3.706, 2.23, -10.588], [-2.505, 4.301, -10.564], [-8.853, 2.228, -10.547], [-10.05, 4.3, -10.55], [-6.286, 2.198, -10.543], [-7.566, 0.035, -10.483], [-1.246, 2.154, -10.446], [-3.788, 0.718, -10.138], [-1.25, 0.707, -10.06], [-8.808, 0.737, -10.046], [-7.566, 2.954, -10.04], [-6.325, 0.739, -10.036], [-5.024, 2.903, -10.014], [-2.474, 2.882, -9.953], [-0.022, 2.888, -9.947], [-3.778, 0.726, -8.519], [-5.025, 2.907, -8.483], [-7.554, 2.908, -8.48], [-6.285, 0.742, -8.484], [-1.256, 0.697, -8.471], [-8.829, 0.745, -8.471], [-2.516, 2.908, -8.444], [-10.065, 2.911, -8.433], [-2.515, 1.448, -7.976], [-6.293, 3.642, -7.973], [-3.781, 3.637, -7.967], [-5.025, 1.451, -7.978], [-7.554, 1.454, -7.968], [-8.802, 3.646, -7.955], [-0.007, 1.452, -7.95], [-1.255, 3.626, -7.931], [-3.776, 3.642, -6.422], [-2.515, 1.446, -6.422], [-6.293, 3.63, -6.424], [-7.552, 1.455, -6.422], [-5.024, 1.453, -6.428], [-8.806, 3.637, -6.415], [-1.259, 3.635, -6.403], [-10.07, 1.446, -6.413], [-3.772, 2.182, -5.914], [-6.288, 2.175, -5.915], [-5.037, 0.002, -5.915], [-7.548, 0.001, -5.91], [-8.809, 2.18, -5.903], [-1.254, 2.178, -5.905], [-2.52, 0.001, -5.9], [0.004, 4.358, -5.896], [-3.777, 2.18, -4.369], [-8.812, 2.179, -4.362], [-5.036, 0.002, -4.371], [-1.261, 2.181, -4.364], [0.001, 4.361, -4.36], [-6.29, 2.18, -4.37], [-2.518, 4.362, -4.361], [-7.548, -0.004, -4.369], [-3.778, 0.726, -3.855], [-5.034, 2.909, -3.857], [-1.258, 0.728, -3.85], [-2.521, 2.907, -3.853], [-8.807, 0.723, -3.853], [0.001, 2.908, -3.851], [-6.294, 0.726, -3.855], [-7.55, 2.903, -3.854], [-3.777, 0.727, -2.313], [-5.036, 2.907, -2.313], [-1.259, 0.727, -2.313], [-2.518, 2.907, -2.313], [-8.812, 0.727, -2.313], [0.0, 2.907, -2.313], [-6.294, 0.727, -2.313], [-7.553, 2.907, -2.313], [-2.518, 1.454, -1.799], [-3.777, 3.634, -1.799], [0.0, 1.454, -1.799], [-1.259, 3.634, -1.799], [-7.553, 1.454, -1.799], [-8.812, 3.634, -1.799], [-5.036, 1.454, -1.799], [-6.294, 3.634, -1.799], [-2.518, 1.454, -0.257], [-3.777, 3.634, -0.257], [0.0, 1.454, -0.257], [-1.259, 3.634, -0.257], [-7.553, 1.454, -0.257], [-8.812, 3.634, -0.257], [-5.036, 1.454, -0.257], [-6.294, 3.634, -0.257], [-1.259, 2.18, 0.257], [-2.518, 4.361, 0.257], [-8.812, 2.18, 0.257], [0.0, 4.361, 0.257], [-6.294, 2.18, 0.257], [-7.553, 4.361, 0.257], [-3.777, 2.18, 0.257], [-5.036, 4.361, 0.257], [-1.259, 2.18, 1.799], [-2.518, 4.361, 1.799], [-8.812, 2.18, 1.799], [0.0, 4.361, 1.799], [-6.294, 2.18, 1.799], [-7.553, 4.361, 1.799], [-3.777, 2.18, 1.799], [-5.036, 4.361, 1.799], [0.0, 2.907, 2.313], [-1.259, 0.727, 2.313], [-7.553, 2.907, 2.313], [-8.812, 0.727, 2.313], [-5.036, 2.907, 2.313], [-6.294, 0.727, 2.313], [-2.518, 2.907, 2.313], [-3.777, 0.727, 2.313], [-0.003, 2.903, 3.853], [-1.263, 0.726, 3.859], [-7.555, 2.907, 3.846], [-8.816, 0.726, 3.854], [-5.035, 2.909, 3.847], [-6.291, 0.735, 3.849], [-2.517, 2.906, 3.856], [-3.774, 0.727, 3.86], [-6.296, 3.639, 4.35], [-0.003, 1.45, 4.371], [-3.775, 3.626, 4.371], [-2.522, 1.456, 4.373], [-5.032, 1.466, 4.372], [-7.551, 1.457, 4.361], [-8.818, 3.629, 4.365], [-1.26, 3.633, 4.37], [-6.295, 3.642, 5.88], [-7.549, 1.456, 5.899], [-8.813, 3.625, 5.903], [-10.067, 1.443, 5.92], [-3.781, 3.634, 5.915], [-2.521, 1.45, 5.923], [-1.258, 3.623, 5.917], [-5.032, 1.468, 5.928], [-7.555, 0.0, 6.381], [-5.042, 0.006, 6.395], [-6.298, 2.211, 6.42], [-2.528, 4.356, 6.424], [-8.798, 2.166, 6.419], [-10.065, 4.35, 6.427], [-1.264, 2.163, 6.428], [-3.765, 2.186, 6.465], [-7.533, 0.024, 7.894], [-5.077, 0.025, 7.906], [-2.53, -0.005, 7.961], [-1.233, 2.156, 7.982], [-10.057, 4.304, 7.994], [-8.811, 2.169, 7.995], [-6.303, 2.202, 8.005], [-3.768, 2.187, 8.09], [-6.308, 0.757, 8.386], [-10.064, 2.859, 8.43], [-8.77, 0.678, 8.498], [-1.269, 0.697, 8.496], [-7.569, 2.971, 8.496], [-5.053, 2.966, 8.509], [-3.844, 0.675, 8.54], [-2.423, 2.956, 8.553], [-1.377, 0.368, 9.982], [-8.483, 0.272, 9.984], [-7.87, 3.375, 9.983], [-4.895, 3.335, 9.99], [-4.311, 0.223, 10.032], [-1.838, 3.424, 10.041], [-6.436, 1.734, 10.512], [-9.845, 1.944, 10.617], [-3.114, 1.848, 10.806], [-8.144, 4.02, 12.138], [-4.792, 3.991, 12.178], [-1.432, 4.058, 12.192], [-6.47, 1.119, 12.877], [-9.818, 2.572, 12.901], [-6.463, 2.512, 12.897], [-9.83, 1.168, 12.911], [-3.124, 2.554, 12.98], [-3.1, 1.134, 12.981], [-9.805, 4.041, 14.523], [-3.111, 4.028, 14.562], [-6.473, 4.011, 14.514], [-1.425, 1.858, 14.566], [-4.796, 1.836, 14.559], [-8.144, 1.845, 14.533], [-9.822, 1.142, 16.148], [-3.111, 1.138, 16.167], [-6.472, 1.131, 16.14], [-9.817, 2.559, 16.144], [-3.114, 2.553, 16.167], [-6.468, 2.548, 16.146], [-1.431, 4.028, 16.915], [-4.796, 4.026, 16.915], [-8.147, 4.027, 16.9], [-9.831, 1.846, 18.391], [-3.115, 1.847, 18.406], [-6.465, 1.848, 18.391], [-1.436, 0.368, 19.158], [-4.786, 0.38, 19.167], [-8.147, 0.372, 19.139], [-1.44, 3.312, 19.164], [-4.79, 3.324, 19.162], [-8.145, 3.319, 19.141], [-1.442, 1.836, 20.781], [-4.777, 1.867, 20.791], [-8.139, 1.85, 20.743], [-3.111, 4.034, 20.784], [-6.46, 4.044, 20.757], [-9.832, 4.021, 20.752]]}, "structure_relaxed_in_r2scan": {"lattice_angstrom": [[0.0, 4.361, 0.0], [-10.071, 0.0, 0.0], [-3.61, -1.375, 37.43]], "species": ["C", "C", "C", "C", "C", "C", "Sc", "Sc", "Sc", "Sc", "Sc", "Sc", "C", "C", "C", "C", "C", "C", "C", "C", "C", "C", "C", "C", "C", "C", "C", "C", "C", "C", "C", "C", "C", "C", "C", "C", "C", "C", "C", "C", "C", "C", "C", "C", "C", "C", "C", "C", "C", "C", "C", "C", "C", "C", "C", "C", "C", "C", "C", "C", "C", "C", "C", "C", "C", "C", "C", "C", "C", "C", "C", "C", "C", "C", "C", "C", "C", "C", "C", "C", "C", "C", "C", "C", "C", "C", "C", "C", "C", "C", "C", "C", "C", "C", "C", "C", "C", "C", "C", "C", "C", "C", "C", "C", "C", "C", "C", "C", "C", "C", "C", "C", "C", "C", "C", "C", "C", "C", "C", "C", "C", "C", "C", "C", "C", "C", "C", "C", "C", "C", "C", "C", "C", "C", "C", "C", "C", "C", "C", "C", "C", "C", "C", "C", "C", "C", "C", "C", "C", "C", "C", "C", "C", "C", "C", "C", "C", "C", "C", "C", "C", "C", "C", "C", "C", "C", "C", "C", "C", "C", "C", "C", "C", "C", "C", "C", "C", "C", "C", "C", "C", "C", "C", "C", "Sc", "Sc", "Sc", "Sc", "Sc", "Sc", "C", "C", "C", "C", "C", "C", "Ru", "Ru", "Ru", "Sc", "Sc", "Sc", "C", "C", "C", "C", "C", "C", "Sc", "Sc", "Sc", "Sc", "Sc", "Sc", "C", "C", "C", "C", "C", "C", "Ru", "Ru", "Ru", "Sc", "Sc", "Sc"], "cartesian_positions_angstrom": [[-4.467, 0.332, -15.061], [-4.505, 1.754, -15.064], [-7.853, 1.738, -15.031], [-1.138, 0.37, -15.003], [-7.865, 0.323, -15.02], [-1.142, 1.777, -14.958], [-6.18, 3.19, -14.292], [-2.8, 3.274, -14.244], [-9.548, 3.257, -14.226], [-4.507, 1.026, -12.884], [-7.827, 0.965, -12.753], [-1.158, 1.252, -12.595], [-5.941, 3.871, -12.086], [-3.34, 2.708, -12.095], [-2.665, 3.927, -12.054], [-9.8, 3.89, -12.045], [-9.119, 2.663, -12.054], [-6.226, 2.501, -12.055], [-5.139, 4.327, -10.571], [-3.721, 2.235, -10.579], [-2.514, 4.304, -10.556], [-8.852, 2.23, -10.551], [-10.051, 4.299, -10.545], [-6.283, 2.186, -10.542], [-7.529, 0.026, -10.508], [-1.25, 2.155, -10.486], [-3.79, 0.722, -10.143], [-1.254, 0.706, -10.052], [-8.806, 0.733, -10.074], [-7.558, 2.942, -10.042], [-6.312, 0.741, -10.008], [-5.028, 2.914, -10.025], [-2.485, 2.883, -9.963], [-0.021, 2.884, -9.954], [-3.79, 0.728, -8.518], [-5.026, 2.912, -8.484], [-7.558, 2.919, -8.485], [-6.293, 0.74, -8.471], [-1.26, 0.702, -8.481], [-8.812, 0.737, -8.489], [-2.513, 2.9, -8.455], [-10.074, 2.901, -8.446], [-2.524, 1.44, -7.977], [-6.293, 3.638, -7.972], [-3.775, 3.638, -7.975], [-5.035, 1.459, -7.976], [-7.554, 1.465, -7.97], [-8.815, 3.642, -7.963], [-0.0, 1.443, -7.962], [-1.258, 3.629, -7.941], [-3.776, 3.638, -6.428], [-2.525, 1.443, -6.426], [-6.29, 3.638, -6.426], [-7.555, 1.453, -6.425], [-5.034, 1.455, -6.43], [-8.811, 3.637, -6.42], [-1.259, 3.631, -6.412], [-10.073, 1.45, -6.421], [-3.78, 2.18, -5.914], [-6.296, 2.183, -5.917], [-5.031, 0.003, -5.912], [-7.552, -0.002, -5.91], [-8.811, 2.179, -5.91], [-1.264, 2.174, -5.91], [-2.519, -0.004, -5.903], [0.0, 4.362, -5.905], [-3.775, 2.18, -4.369], [-8.811, 2.178, -4.368], [-5.037, -0.001, -4.369], [-1.259, 2.179, -4.368], [-0.0, 4.359, -4.367], [-6.294, 2.181, -4.372], [-2.518, 4.36, -4.364], [-7.551, -0.0, -4.368], [-3.778, 0.725, -3.855], [-5.035, 2.905, -3.856], [-1.258, 0.728, -3.853], [-2.518, 2.906, -3.854], [-8.812, 0.724, -3.854], [0.002, 2.906, -3.854], [-6.294, 0.728, -3.855], [-7.553, 2.906, -3.855], [-3.777, 0.727, -2.313], [-5.036, 2.907, -2.313], [-1.259, 0.727, -2.313], [-2.518, 2.907, -2.313], [-8.812, 0.727, -2.313], [0.0, 2.907, -2.313], [-6.294, 0.727, -2.313], [-7.553, 2.907, -2.313], [-2.518, 1.454, -1.799], [-3.777, 3.634, -1.799], [0.0, 1.454, -1.799], [-1.259, 3.634, -1.799], [-7.553, 1.454, -1.799], [-8.812, 3.634, -1.799], [-5.036, 1.454, -1.799], [-6.294, 3.634, -1.799], [-2.518, 1.454, -0.257], [-3.777, 3.634, -0.257], [0.0, 1.454, -0.257], [-1.259, 3.634, -0.257], [-7.553, 1.454, -0.257], [-8.812, 3.634, -0.257], [-5.036, 1.454, -0.257], [-6.294, 3.634, -0.257], [-1.259, 2.18, 0.257], [-2.518, 4.361, 0.257], [-8.812, 2.18, 0.257], [0.0, 4.361, 0.257], [-6.294, 2.18, 0.257], [-7.553, 4.361, 0.257], [-3.777, 2.18, 0.257], [-5.036, 4.361, 0.257], [-1.259, 2.18, 1.799], [-2.518, 4.361, 1.799], [-8.812, 2.18, 1.799], [0.0, 4.361, 1.799], [-6.294, 2.18, 1.799], [-7.553, 4.361, 1.799], [-3.777, 2.18, 1.799], [-5.036, 4.361, 1.799], [0.0, 2.907, 2.313], [-1.259, 0.727, 2.313], [-7.553, 2.907, 2.313], [-8.812, 0.727, 2.313], [-5.036, 2.907, 2.313], [-6.294, 0.727, 2.313], [-2.518, 2.907, 2.313], [-3.777, 0.727, 2.313], [-0.001, 2.903, 3.855], [-1.258, 0.724, 3.859], [-7.554, 2.906, 3.849], [-8.812, 0.724, 3.855], [-5.035, 2.908, 3.851], [-6.296, 0.734, 3.854], [-2.517, 2.907, 3.855], [-3.774, 0.728, 3.859], [-6.295, 3.638, 4.355], [0.003, 1.449, 4.372], [-3.775, 3.629, 4.368], [-2.519, 1.454, 4.371], [-5.032, 1.461, 4.372], [-7.556, 1.458, 4.37], [-8.815, 3.627, 4.367], [-1.259, 3.631, 4.372], [-6.291, 3.642, 5.883], [-7.552, 1.463, 5.911], [-8.813, 3.629, 5.909], [-10.07, 1.443, 5.916], [-3.778, 3.631, 5.914], [-2.519, 1.449, 5.918], [-1.262, 3.629, 5.918], [-5.03, 1.469, 5.923], [-7.55, 0.003, 6.39], [-5.037, 0.009, 6.399], [-6.294, 2.209, 6.425], [-2.529, 4.357, 6.428], [-8.812, 2.172, 6.432], [-10.069, 4.35, 6.432], [-1.261, 2.166, 6.417], [-3.763, 2.182, 6.463], [-7.534, 0.024, 7.898], [-5.068, 0.026, 7.907], [-2.524, -0.005, 7.968], [-1.243, 2.169, 7.954], [-10.067, 4.323, 7.99], [-8.815, 2.174, 8.016], [-6.299, 2.2, 7.996], [-3.766, 2.184, 8.088], [-6.304, 0.752, 8.43], [-10.093, 2.878, 8.452], [-8.775, 0.678, 8.495], [-1.27, 0.724, 8.487], [-7.572, 2.97, 8.489], [-5.041, 2.965, 8.5], [-3.832, 0.671, 8.524], [-2.418, 2.944, 8.517], [-1.329, 0.406, 9.998], [-8.506, 0.245, 9.997], [-7.825, 3.378, 9.989], [-4.89, 3.34, 9.998], [-4.216, 0.199, 10.04], [-1.622, 3.398, 10.029], [-6.4, 1.655, 10.54], [-9.802, 1.942, 10.695], [-3.052, 1.88, 10.829], [-8.082, 4.01, 12.17], [-4.758, 3.993, 12.188], [-1.379, 4.077, 12.234], [-6.418, 1.128, 12.902], [-9.767, 2.583, 12.964], [-6.422, 2.535, 12.947], [-9.778, 1.168, 12.974], [-3.093, 2.574, 13.005], [-3.055, 1.151, 13.008], [-9.64, 4.046, 14.572], [-3.202, 4.038, 14.584], [-6.425, 4.019, 14.564], [-1.382, 1.869, 14.572], [-4.773, 1.844, 14.558], [-8.078, 1.85, 14.55], [-9.768, 1.153, 16.177], [-3.08, 1.149, 16.173], [-6.428, 1.146, 16.181], [-9.763, 2.565, 16.173], [-3.088, 2.562, 16.172], [-6.426, 2.558, 16.188], [-1.387, 4.037, 16.927], [-4.754, 4.034, 16.944], [-8.099, 4.035, 16.952], [-9.785, 1.853, 18.447], [-3.073, 1.856, 18.421], [-6.418, 1.856, 18.429], [-1.404, 0.377, 19.197], [-4.744, 0.384, 19.192], [-8.092, 0.38, 19.201], [-1.41, 3.325, 19.201], [-4.746, 3.333, 19.186], [-8.084, 3.328, 19.202], [-1.533, 1.845, 20.802], [-4.747, 1.871, 20.81], [-7.967, 1.853, 20.79], [-3.093, 4.041, 20.824], [-6.398, 4.046, 20.815], [-9.788, 4.022, 20.801]]}}], "notes_on_the_results": {"notes": ["the search could add or remove atoms at the chemical potentials given, as if from a reservoir, and the interface energy includes what that gained; had the two crystals been their only source, with pure elements left over, the same cells would give 3.42 J/m², or less if those elements reacted in turn"]}, "run_times": ["structure search with the learned potential PET-MAD, 5 runs (117 to 268 atoms): 839 to 1,696 s each on 16 vCPUs (AMD EPYC).", "r²SCAN relaxation in our DFT code, 2 runs (117 to 226 atoms): 171 to 775 s each on 16 vCPUs (AMD EPYC, Intel Xeon).", "r²SCAN single point in our DFT code (117 atoms): 72 s on 16 vCPUs (AMD EPYC).", "r²SCAN single point in our DFT code (226 atoms): 139 s on 16 vCPUs (AMD EPYC)."]}